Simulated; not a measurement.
{"formula": "MgSc2SnO6", "space_group": "R3", "property": "Pockels effect", "method": {"name": "r²SCAN perturbation theory for χ⁽²⁾, the Raman tensors, the Born charges and the vibrations at Γ, in a clamped cell at 0 K and at low optical frequency", "program": "The DFT code, with our own scripts for combining those by Veithen, Gonze and Ghosez's formula", "known_error": "In our tests on ten bulk crystals with gaps over 1.5 eV in r²SCAN, a main entry was typically 16% from the measured one and 0.6 to 1.3 times it, but three or four times off against films of AlN and GaN, and other entries were rougher."}, "notes": ["r is in Voigt's notation, with x along a and z along c. Symmetry gives the entries that aren't listed, and all change sign in the inverted crystal.", "Each largest value is over all polarisations of the light and directions of the field. The field's sense, which isn't given, is the one that makes r positive, and its parts' signs follow that.", "A field E changes the refractive index n by −n³rE/2.", "Where a cation has a lone pair, as Pb, Bi and Sn can, r²SCAN can greatly overstate the polar distortion, as it did in PbTiO₃ and Sn₂P₂S₆.", "The values leave out spin–orbit coupling.", "The remaining notes are on the crystal's structure and ground state.", "The gap in r²SCAN is typically 20 to 30% too narrow, by our tests."], "values": {"largest_r_pm_per_V": 4.36, "largest_n3r_pm_per_V": 32.8, "largest_n3r_over_the_permittivity_along_the_field_pm_per_V": 2.21, "of_the_largest_r": {"light_polarised": "along c", "field": "along c", "electrons_part_pm_per_V": 0.94, "ions_part_pm_per_V": 3.42, "clamped_permittivity_along_the_field": 14.9, "vibrations_that_give_most": [{"frequency_cm-1": 293, "part_pm_per_V": 1.59, "kinetic_energy": "70% on O and 18% on Mg"}, {"frequency_cm-1": 446, "part_pm_per_V": 1.43, "kinetic_energy": "95% on O"}, {"frequency_cm-1": 275, "part_pm_per_V": 0.5, "kinetic_energy": "59% on Sc and 31% on Mg"}]}, "r_pm_per_V": {"r33": 4.36, "r22": -1.21, "r11": -1.11, "r13": -0.88, "r51": -0.44, "r41": -0.41}, "electrons_parts_pm_per_V": {"r33": 0.94, "r22": -0.09, "r11": -0.41, "r13": -0.31, "r51": -0.33, "r41": 0.0}, "ions_parts_pm_per_V": {"r33": 3.42, "r22": -1.12, "r11": -0.71, "r13": -0.57, "r51": -0.11, "r41": -0.41}, "refractive_indices_for_light_polarised": {"across c": 2.014, "along c": 1.961}}, "structure": {"cell": {"a": 5.295, "c": 14.203}, "sites": [["Mg", "3a", 0, 0, 0], ["Sc", "3a", 0, 0, 0.2128], ["Sc", "3a", 0, 0, 0.7119], ["Sn", "3a", 0, 0, 0.5037], ["O", "9b", 0.0024, 0.704, 0.6043], ["O", "9b", 0.009, 0.3074, 0.1055]], "relaxed_in": "r²SCAN", "starting_structure": "a calculated one from the Alexandria database"}, "ground_state": {"method": "r²SCAN", "program": "dft", "energy_above_hull_meV_per_atom": 41, "magnetic_order": "none"}, "notes_on_the_results": {"notes": ["The electrons' response keeps r²SCAN's own gap, which is about 4.6 eV on its k-mesh, though a mesh can miss the band edges. The cell is clamped, as above its acoustic resonances, so the part that a piezoelectric strain adds is left out.", "The product n³r is largest for about the same light and field as r.", "The ratio of n³r to the clamped permittivity along the field is largest for about the same light and field as r."]}, "run_times": {"this_property": ["r²SCAN DFPT Raman tensors and χ⁽²⁾ with their ground state (10 atoms, 3×3×3 k-mesh, 4×4×4 k-mesh for the density and further k-points of its own for the field's response): 38 s on 16 vCPUs (Intel Xeon).", "r²SCAN DFPT Γ-point phonons, permittivity and Born charges with their ground state (10 atoms, 98 k-points, further k-points of its own for the field's response): 18 s on 16 vCPUs (Intel Xeon).", "Together these used 15 vCPU-minutes."]}}